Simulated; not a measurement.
{"formula": "Ca2AsP", "space_group": "P-6m2", "property": "Bader charges", "method": {"name": "r²SCAN+rVV10, with Bader's analysis of the density", "program": "our DFT code", "known_error": "In our tests on over 100 crystals, our DFT code's and VASP's mean charges of an element differed by 0.01 e in the median, and by about 0.3 e at most, in perchlorates, where our DFT code's match a calculation with all the electrons."}, "notes": ["Sites are numbered by element in the order of the structure's list, and are given only where an element's atoms differ by 0.05 e or more.", "A Bader charge is not an oxidation state: in a salt it's usually smaller, and in an alloy it also counts how the atoms share the space.", "Our own script averages the atoms' charges, and gives any maximum of the density on a bond between two like atoms of a non-metal or metalloid to those atoms."], "caution": "The crystal's structure or ground state is in some doubt; see the notes after the results.", "structure": {"cell": {"a": 4.532, "c": 11.193}, "sites": [["Ca", "1a", 0, 0, 0], ["Ca", "1d", "1/3", "2/3", 0.5], ["Ca", "2i", "2/3", "1/3", 0.2441], ["As", "2g", 0, 0, 0.3848], ["P", "2h", "1/3", "2/3", 0.1039]], "relaxed_in": "r²SCAN+rVV10", "starting_structure": "a calculated one from the Alexandria database"}, "values": {"mean_charges_e": {"Ca": 1.42, "As": -1.42, "P": -1.42}, "charges_of_unlike_sites_e": {"Ca1": 1.4, "Ca2": 1.39, "Ca3": 1.45}, "mean_basin_volumes_Å3": {"Ca": 14.4, "As": 36.8, "P": 34.1}}, "ground_state": {"method": "r²SCAN+rVV10", "program": "our DFT code", "energy_above_hull_meV_per_atom": 17, "magnetic_order": "none"}, "notes_on_the_results": {"notes": ["The remaining notes are on the crystal's structure and ground state.", "In r²SCAN+rVV10, a gap as narrow as this crystal's is often half the real one, or less."]}, "run_times": {"this_property": ["Our DFT code, r²SCAN+rVV10 single point with Bader charges (8 atoms, 256 k-points): 21 s on 4 vCPUs (AMD EPYC)."]}}